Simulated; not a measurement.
{"property": "how strain changes a hop's barrier", "host": "zinc-blende GaP", "formula": "GaP", "defect": "an interstitial Al", "symbol": "Al_i", "method": "Plane-wave PAW DFT, in a supercell of 256 sites with one k-point away from Γ, Gaussian smearing of 0.01 eV and no symmetry, at 0 K and without vibrations, dispersion or spin–orbit coupling. The starts are the lowest form and the highest saddle of the lowest path for long-range travel that a search with elastic bands had found in r²SCAN, without strain and with an older build. r²SCAN relaxed the atoms to 0.005 eV/Å without strain, and to 0.01 at each strain of the series. The saddle, to twice those forces, came from a minimum-mode search that tested its curvature and order once but not its ends, and was mostly followed by relaxations across that mode and our own Newton steps along it. HSE06 and PBEsol each moved the atoms again, without strain. Each method has its own lattice and elastic constants, and its cutoff's middle is 450 eV in r²SCAN, 390 eV in HSE06 and 390 eV in PBEsol. Each relaxed cell was searched for lower electronic states. A strained one starts from the unstrained structure and magnetic order, so another form may come lower under strain. Dipoles come from the stress less the perfect supercell's, averaged over the defect's own symmetry. Charged formation energies have Kumagai and Oba's correction, with r²SCAN's static permittivity and its slope in the strain. Their dipoles take the band edge's own slope, in place of the program's estimated offset. A barrier is a plain difference of energies.", "known_error": "This kind missed its check against measurements. The main methods missed five measured migration volumes, all small, by 93% of their mean size on average. Only one was in a host with a gap, germanium, where r²SCAN has the right sign but over twice the size. No saddle's anisotropy was checked. A migration volume can depend on the supercell's size, mostly in oxides and Ge. In r²SCAN a larger supercell changed 13 of 77 migration volumes by over 10% and 0.5 Å³, with a median of 19% among those. Ten of them were among the 32 in oxides, and two among the five in Ge.", "definitions": "Strain and stress are positive in tension. The conventional cell's a lies along x and its b in the plane of x and y, and tensors are listed as xx, yy, zz, yz, xz and xy. The elastic dipole is minus the formation energy's slope in the strain, with the atoms' chemical potentials fixed. The relaxation volume is that energy's slope in the pressure, where 1 Å³ is 6.24 meV/GPa. It's the crystal's change of volume at a fixed number of sites. An atom's listed neighbours are only its nearest, and may leave out bonds that are over about a tenth longer. A charged defect's values depend on where its electrons go, and have the Fermi level tied to the valence band's top unless they name the conduction band. Where a strain splits either edge, dipoles and slopes take its mean. The barrier is the saddle's energy over the lowest form's, which needn't lie beside it, and leaves out the defect's formation. The migration dipole is the saddle's less the mean over the lowest form's orientations, and a positive migration volume means that pressure raises the barrier. Under biaxial strain the crystal is a film on the named plane with a free face, and under uniaxial stress a bar along the named direction with free sides, both by linear elasticity. Slopes are for the printed orientation under each equivalent plane or direction. The series takes at each sign the one that lowers the energy most, as if the defect could turn, and does so for the form and the saddle separately, so it gives the easiest copy of this hop, which needn't be enough for long-range travel. The barrier's slopes hold only while a strain splits the lowest form's orientations by less than kT.", "notes": ["This charge needn't be the stable one at a given Fermi level."], "host_crystal": {"space_group": "F-43m", "a_b_c_Å": {"r²SCAN": [5.452, 5.452, 5.452], "HSE06": [5.465, 5.465, 5.465], "PBEsol": [5.438, 5.438, 5.438]}, "volume_per_atom_Å3": {"r²SCAN": 20.26, "HSE06": 20.4, "PBEsol": 20.1}, "bulk_modulus_GPa": {"r²SCAN": 88, "HSE06": 88, "PBEsol": 85}, "elastic_constants_in_r²SCAN_GPa": {"C11": 142, "C12": 61, "C44": 73}, "band_gap_eV": {"r²SCAN": 1.85, "HSE06": 2.27, "PBEsol": 1.46}, "gap_under_pressure_meV_per_GPa": {"r²SCAN": -19.1, "HSE06": -20.1, "PBEsol": -21.1}}, "lowest_form": {"charge": 3, "net_spin_μB": 0, "structure_in_r²SCAN": {"point_group_within_0.04_Å": "-43m", "in_words": "One Al lies between the sites, with 4 P at 2.36 Å.", "nearest_atoms_Å": ["Al 0.00 0.00 0.00", "P 1.36 1.36 1.36", "P 1.36 -1.36 -1.36", "P -1.36 1.36 -1.36", "P -1.36 -1.36 1.36"]}, "Bader_charges_and_volumes_in_r²SCAN": "Al +2.26 e and 5.2 Å³; the perfect host's Ga +0.92 e and 14.7 Å³; the perfect host's P -0.92 e and 25.8 Å³", "elastic_dipole_eV": {"r²SCAN": [12.5, 12.5, 12.5, 0.0, 0.0, 0.0], "HSE06": [12.4, 12.4, 12.4, 0.0, 0.0, 0.0], "PBEsol": [12.2, 12.2, 12.2, 0.0, 0.0, 0.0]}, "relaxation_volume_Å3": {"r²SCAN": 22.9, "HSE06": 22.6, "PBEsol": 23.0}, "relaxation_volume_with_the_Fermi_level_at_the_conduction_band_Å3": {"r²SCAN": 13.7, "HSE06": 13.0, "PBEsol": 12.9}}, "saddle": {"charge": 3, "net_spin_μB": 0, "structure_in_r²SCAN": {"point_group_within_0.04_Å": "3m", "in_words": "One Al lies between the sites, with 3 P at 2.35 Å and 3 Ga at 2.56 Å. The host's other largest moves are Ga by 0.34 Å, Ga by 0.34 Å and Ga by 0.34 Å.", "nearest_atoms_Å": ["Al 0.00 0.00 0.00", "P 2.24 -0.50 -0.50", "P -0.50 2.24 -0.50", "P -0.50 -0.50 2.24", "Ga 0.97 0.97 -2.17", "Ga 0.97 -2.17 0.97", "Ga -2.17 0.97 0.97"]}, "Bader_charges_and_volumes_in_r²SCAN": "Al +2.17 e and 6.2 Å³", "elastic_dipole_eV": {"r²SCAN": [12.8, 12.8, 12.8, -0.7, -0.7, -0.7], "HSE06": [12.4, 12.4, 12.4, -0.8, -0.8, -0.8], "PBEsol": [12.9, 12.9, 12.9, -0.8, -0.8, -0.8]}, "relaxation_volume_Å3": {"r²SCAN": 23.4, "HSE06": 22.7, "PBEsol": 24.3}, "relaxation_volume_with_the_Fermi_level_at_the_conduction_band_Å3": {"r²SCAN": 14.2, "HSE06": 13.0, "PBEsol": 14.1}}, "hop": {"largest_moves_between_its_ends": "Al by (1.4, 1.4, 1.4) Å", "barrier_eV": {"r²SCAN": 1.18, "HSE06": 1.22, "PBEsol": 1.07}, "migration_dipole_eV": {"r²SCAN": [0.3, 0.3, 0.3, -0.7, -0.7, -0.7], "HSE06": [0.0, 0.0, 0.0, -0.8, -0.8, -0.8], "PBEsol": [0.7, 0.7, 0.7, -0.8, -0.8, -0.8]}, "migration_volume_Å3": {"r²SCAN": 0.5, "HSE06": 0.0, "PBEsol": 1.3}, "slopes_of_the_barrier": {"meV_per_%_of_biaxial_strain": {"(0 0 1), (0 1 0), (1 0 0)": {"r²SCAN": -3, "HSE06": 0, "PBEsol": -7}}, "meV_per_%_of_strain_under_uniaxial_stress": {"[1 1 0], [0 1 1], [1 0 1]": {"r²SCAN": 6, "HSE06": 8, "PBEsol": 4}, "[1 -1 0], [1 0 -1], [0 1 -1]": {"r²SCAN": -9, "HSE06": -8, "PBEsol": -11}}}, "classical_rates_with_an_assumed_prefactor_of_1e13_per_s": {"at_400_°C": {"log10_of_hops_per_s": {"r²SCAN": 4.1, "HSE06": 3.9, "PBEsol": 5.0}, "factor_at_1_GPa_of_pressure": {"r²SCAN": 0.95, "HSE06": 1.0, "PBEsol": 0.87}, "range_of_the_methods_in_decades": 1.1}}}, "agreement_of_the_methods": "Each of the defect's volumes and slopes has 3 methods. Of the 7 that aren't close to zero, they agree on every sign, and their range is a median 8% of the largest size.", "series_in_r²SCAN": {"hydrostatic_pressure": {"volume_change_%": [-1.5, 0.0, 1.5], "pressure_GPa": [1.36, 0.0, -1.27], "lowest_form": {"mean_distance_from_Al_to_its_4_nearest_P_Å": [2.356, 2.363, 2.37]}, "saddle": {"mean_distance_from_Al_to_its_3_nearest_P_Å": [2.332, 2.35, 2.368]}, "barrier_eV": [1.19, 1.184, 1.182]}, "biaxial_strain_on_(0 0 1)_unless_another_is_named": {"strain_%": [-2.0, -1.0, 0.0, 1.0, 2.0], "stress_GPa": [-3.24, -1.57, 0.0, 1.46, 2.83], "volume_change_per_unit_strain": 1.15, "lowest_form": {"mean_distance_from_Al_to_its_4_nearest_P_Å": [2.353, 2.358, 2.363, 2.368, 2.373]}, "saddle": {"mean_distance_from_Al_to_its_3_nearest_P_Å": [2.322, 2.335, 2.35, 2.363, 2.377]}, "barrier_eV": [1.184, 1.185, 1.184, 1.178, 1.166]}, "uniaxial_stress_along_[1 1 0]_unless_another_is_named": {"strain_%": [-1.0, 0.0, 1.0], "stress_GPa": [-1.52, 0.0, 1.45], "volume_change_per_unit_strain": 0.56, "lowest_form": {"mean_distance_from_Al_to_its_4_nearest_P_Å": [2.36, 2.363, 2.365]}, "saddle": {"direction": ["[1 1 0]", null, "[1 -1 0]"], "mean_distance_from_Al_to_its_3_nearest_P_Å": [2.342, 2.35, 2.354]}, "barrier_eV": [1.177, 1.184, 1.175]}}, "run_times": ["r²SCAN relaxation and search for lower states of the perfect supercell, in the DFT code (256 atoms): 176 s on 32 vCPUs (AMD EPYC).", "r²SCAN relaxation and search for lower states, in the DFT code (257 atoms): 262 s on 32 vCPUs (AMD EPYC).", "r²SCAN relaxations and searches for lower states under strain of the perfect supercell, in the DFT code, 4 runs (256 atoms): 316 to 649 s each on 32 vCPUs (AMD EPYC).", "r²SCAN relaxations and searches for lower states under strain, in the DFT code (257 atoms): 1,592 s on 32 vCPUs (Intel Xeon).", "r²SCAN saddle search and search for lower states, in the DFT code (257 atoms): 1,288 s on 32 vCPUs (Intel Xeon).", "r²SCAN saddle searches and searches for lower states under strain, in the DFT code (257 atoms): 3,305 s on 32 vCPUs (Intel Xeon).", "HSE06 relaxation and search for lower states of the perfect supercell, in the DFT code (256 atoms): 56 s on one H200.", "HSE06 relaxation and search for lower states, in the DFT code (257 atoms): 60 s on one H100.", "HSE06 saddle search and search for lower states, in the DFT code (257 atoms): 69 s on one H100.", "PBEsol relaxation and search for lower states of the perfect supercell, in the DFT code (256 atoms): 196 s on 16 vCPUs (AMD EPYC).", "PBEsol relaxation and search for lower states, in the DFT code (257 atoms): 294 s on 16 vCPUs (Intel Xeon).", "PBEsol saddle search and search for lower states, in the DFT code (257 atoms): 459 s on 16 vCPUs (Intel Xeon)."]}